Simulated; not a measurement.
{"formula": "GaAlSb2", "space_group": "R3m", "property": "Seebeck coefficient against doping and temperature", "of": {"carriers": "holes"}, "method": {"name": "Boltzmann equation at a constant relaxation time, on HSE06's bands with spin–orbit coupling, as our own script fitted them to its levels and r²SCAN's", "program": "The DFT code and BoltzTraP2 26.3.1", "known_error": "In our tests on 16 doped crystals with gaps under 1 eV in r²SCAN, it missed 66 measured coefficients by 20 μV/K in the median, and nine in ten by under 70."}, "notes": ["BoltzTraP2 interpolated the bands from 252 k-points that symmetry leaves distinct, and misses further points near the edges by about 2 meV.", "Each mass is that of one parabolic band with as many holes and the same conductivity or Seebeck coefficient. Those are of the holes alone, and count the undoped crystal's own among them.", "The values without an axis are for grains of all orientations side by side.", "While one sign of carrier conducts, the coefficient depends on how the relaxation time changes with energy, and not on its length. The second set of values has scattering in proportion to the density of states, which in doped crystals missed measurements by more, nearly always falling short, and sometimes had the wrong sign.", "Doping only moves the Fermi level in the static crystal's bands, which is crude at 10²¹ per cm³. Phonon drag and polarons are left out, and whether the crystal can be so doped or so heated isn't calculated.", "The remaining notes are on the crystal's structure and ground state.", "Without spin–orbit coupling, a narrow gap in r²SCAN+rVV10 of a compound of Sb, Te, Hg or Tl can be too wide as well as too narrow.", "With spin–orbit coupling a gap in r²SCAN+rVV10 is usually too narrow, so it needn't be nearer the real one than the gap without."], "caution": "Some of these results are doubtful; see the notes after them.", "values": {"net_doping_per_cm3": [1e+18, 1e+19, 1e+20, 1e+21], "seebeck_coefficient_microvolt_per_K": {"300 K": [408, 218, 76, 26], "600 K": [506, 311, 140, 51], "900 K": [528, 373, 192, 74]}, "seebeck_coefficient_with_scattering_by_density_of_states_microvolt_per_K": {"300 K": [350, 166, 41, 7], "600 K": [443, 250, 85, 15], "900 K": [241, 300, 125, 25]}, "seebeck_coefficient_by_axis_microvolt_per_K": {"a": {"300 K": [407, 217, 76, 26], "600 K": [506, 311, 140, 51], "900 K": [521, 372, 192, 75]}, "c": {"300 K": [412, 220, 76, 25], "600 K": [508, 313, 141, 49], "900 K": [543, 373, 192, 73]}}, "conductivity_over_relaxation_time_1e18_per_ohm_m_s": {"300 K": [0.084, 0.83, 7.5, 57], "600 K": [0.078, 0.77, 7.2, 56], "900 K": [0.075, 0.72, 6.9, 55]}, "conductivity_over_relaxation_time_by_axis_1e18_per_ohm_m_s": {"a": {"300 K": [0.086, 0.84, 7.6, 58], "600 K": [0.079, 0.78, 7.3, 57], "900 K": [0.077, 0.73, 6.9, 56]}, "c": {"300 K": [0.08, 0.8, 7.4, 55], "600 K": [0.076, 0.75, 7.1, 54], "900 K": [0.073, 0.71, 6.8, 53]}}, "undoped_seebeck_coefficient_microvolt_per_K": {"600 K": -390, "900 K": -252}, "undoped_seebeck_coefficient_with_scattering_by_density_of_states_microvolt_per_K": {"600 K": -670, "900 K": -439}, "undoped_seebeck_coefficient_by_axis_microvolt_per_K": {"a": {"600 K": -445, "900 K": -292}, "c": {"600 K": -199, "900 K": -125}}, "undoped_conductivity_over_relaxation_time_1e18_per_ohm_m_s": {"600 K": 0.001, "900 K": 0.028}, "undoped_conductivity_over_relaxation_time_by_axis_1e18_per_ohm_m_s": {"a": {"600 K": 0.0012, "900 K": 0.032}, "c": {"600 K": 0.00069, "900 K": 0.02}}, "undoped_carriers_of_each_sign_per_cm3": {"600 K": 3100000000000000.0, "900 K": 1.1e+17}, "fermi_level_below_the_valence_band_top_eV": {"300 K": [-0.05, 0.01, 0.14, 0.5], "600 K": [-0.17, -0.05, 0.12, 0.49], "900 K": [-0.31, -0.13, 0.08, 0.47]}, "conductivity_mass_in_electron_masses": {"300 K": [0.34, 0.34, 0.37, 0.5], "600 K": [0.36, 0.37, 0.39, 0.5], "900 K": [0.39, 0.39, 0.41, 0.51]}, "seebeck_mass_in_electron_masses": {"300 K": [0.52, 0.52, 0.57, 0.86], "600 K": [0.55, 0.56, 0.6, 0.85], "900 K": [0.6, 0.61, 0.64, 0.86]}, "highest_power_factor_over_relaxation_time_1e10_W_per_m_K2_s": {"300 K": 4.7, "600 K": 15, "900 K": 31}, "doping_at_that_power_factor_per_cm3": {"300 K": 4e+19, "600 K": 6e+20, "900 K": 7e+20}, "seebeck_coefficient_at_that_power_factor_microvolt_per_K": {"300 K": 124, "600 K": 66, "900 K": 90}, "with_a_coefficient_of_at_least_100_microvolt_per_K": {"highest_power_factor_over_relaxation_time_1e10_W_per_m_K2_s": {"600 K": 15, "900 K": 31}, "doping_at_that_power_factor_per_cm3": {"600 K": 2e+20, "900 K": 5e+20}, "seebeck_coefficient_at_that_power_factor_microvolt_per_K": {"600 K": 100, "900 K": 101}}, "gap_of_these_bands_eV": 0.81}, "structure": {"cell": {"a": 4.338, "c": 21.234}, "sites": [["Ga", "3a", 0, 0, 0], ["Al", "3a", 0, 0, 0.4997], ["Sb", "3a", 0, 0, 0.1246], ["Sb", "3a", 0, 0, 0.6253]], "relaxed_in": "r²SCAN+rVV10", "starting_structure": "a calculated one from the Materials Project"}, "ground_state": {"method": "r²SCAN+rVV10", "program": "dft", "energy_above_hull_meV_per_atom": 3, "magnetic_order": "none"}, "notes_on_the_results": {"notes": ["The bands are r²SCAN's, corrected by a fit to HSE06's own levels at 58 k-points. Near the edges the fit misses a point that is left out of it by about 1 meV, on average.", "The bands have a gap of 0.81 eV, against a gap of 0.51 eV in r²SCAN with spin–orbit coupling.", "Within 0.3 eV of their top, the valence bands have maxima at Γ (one valley, shared by 2 bands).", "The undoped crystal's own electrons and holes change the coefficient by 10 μV/K or more up to 10¹⁸ per cm³ at 900 K, and the second set's often at heavier doping and lower temperature too. Those values hang on the gap, and on giving electrons and holes the same relaxation time.", "The undoped values hang on the gap, and the coefficient above all on the assumption that electrons and holes have the same relaxation time. At 600 K they hold only for a perfect crystal, since a real one's defects can outnumber so few carriers. At 300 K the gap is too wide for the sums to give them.", "The highest power factor is sought among the dopings of 10¹⁷ to 10²¹ per cm³ that give the coefficient the carriers' own sign, and leave the Fermi level within 0.5 eV of the gap. At 600 and 900 K its coefficient is under 100 μV/K in size, so the carriers' own conduction of heat would leave a poor thermoelectric."]}, "run_times": {"this_property": ["r²SCAN single point, 2 runs (4 atoms): 5 s (108 k-points) and 8 s (392 k-points) on 4 vCPUs (AMD EPYC).", "r²SCAN single point with band energies, 3 runs (4 atoms, 196 k-points): from 7 s (bands at 11 k-points) to 12 s (bands at 98 k-points) on 4 vCPUs (AMD EPYC), summing to 26 s.", "r²SCAN+SOC single point with band energies, 5 runs (4 atoms, 196 k-points): from 9 s (bands at 10 k-points) to 19 s (bands at 48 k-points) on 4 vCPUs (AMD EPYC), summing to 66 s.", "r²SCAN+SOC single point with band energies, 2 runs (4 atoms, 196 k-points): 14 s (bands at 101 k-points) and 15 s (bands at 92 k-points) on 16 vCPUs (AMD EPYC).", "Gaussian-process model of a hybrid's correction to the bands, 3 runs: 2 s each on 4 vCPUs (AMD EPYC), summing to 6 s.", "HSE06+SOC single point with band energies, 2 runs (4 atoms, 64 k-points, light settings): 68 s (bands at 28 k-points) and 73 s (bands at 20 k-points) on 16 vCPUs (AMD EPYC).", "BoltzTraP2, band interpolation and Boltzmann transport (4 atoms, 14 bands, 252 irreducible k-points): 28 s on 4 vCPUs (AMD EPYC).", "BoltzTraP2, band interpolation and search for valleys (4 atoms, 14 bands, 252 irreducible k-points): 21 s on 4 vCPUs (AMD EPYC).", "Together these used 56 vCPU-minutes."]}}